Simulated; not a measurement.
{"formula": "RbLiPaS3", "space_group": "Cmcm", "property": "Bader charges", "method": {"name": "r²SCAN+rVV10, with Bader's analysis of the density", "program": "our DFT code", "known_error": "In our tests on over 100 crystals, our DFT code's and VASP's mean charges of an element differed by 0.01 e in the median, and by about 0.3 e at most, in perchlorates, where our DFT code's match a calculation with all the electrons."}, "notes": ["Sites are numbered by element in the order of the structure's list, and are given only where an element's atoms differ by 0.05 e or more.", "A Bader charge is not an oxidation state: in a salt it's usually smaller, and in an alloy it also counts how the atoms share the space.", "Our own script averages the atoms' charges, and gives any maximum of the density on a bond between two like atoms of a non-metal or metalloid to those atoms.", "The values leave out spin–orbit coupling.", "The remaining notes are on the crystal's structure and ground state.", "Few compounds of Pa have been made, so a missing competing phase is likelier than usual.", "A partly filled 5f shell has several states in r²SCAN, and a calculation can end in one that is up to 0.1 eV per atom above the lowest, with another gap and another ranking of the magnetic orders.", "r²SCAN puts the filled 5f levels of protactinium too high and the empty ones too low, so the real gap may be much wider than r²SCAN's.", "With spin–orbit coupling a gap in r²SCAN+rVV10 is usually too narrow, so it needn't be nearer the real one than the gap without.", "r²SCAN+rVV10 can choose the wrong magnetic order, or give one to a crystal that really has none."], "caution": "The crystal's structure or ground state is in some doubt; see the notes after the results.", "structure": {"cell": {"a": 4.128, "b": 14.064, "c": 10.629}, "sites": [["Rb", "4c", 0, 0.2607, 0.25], ["Li", "4c", 0, 0.5392, 0.25], ["Pa", "4a", 0, 0, 0], ["S", "4c", 0, 0.9486, 0.25], ["S", "8f", 0, 0.3778, 0.5534]], "relaxed_in": "r²SCAN+rVV10", "starting_structure": "a calculated one from the Open Quantum Materials Database"}, "values": {"mean_charges_e": {"Rb": 0.83, "Li": 0.87, "Pa": 2.22, "S": -1.31}, "charges_of_unlike_sites_e": {"S1": -1.36, "S2": -1.28}, "mean_basin_volumes_Å3": {"Rb": 27.9, "Li": 3.4, "Pa": 20.5, "S": 34.2}}, "ground_state": {"method": "r²SCAN+rVV10", "program": "our DFT code", "energy_above_hull_meV_per_atom": 0, "magnetic_order": "antiferromagnetic"}, "notes_on_the_results": {"notes": ["The remaining notes are on the crystal's structure and ground state.", "The ground state's moments on protactinium are the spins alone, without the orbital moments that spin–orbit coupling brings. The real moments on protactinium, and their order, may be quite different, or they may vanish."]}, "run_times": {"this_property": ["Our DFT code, r²SCAN+rVV10 single point with Bader charges (24 atoms, 72 k-points, spin-polarised): 96 s on 16 vCPUs (Intel Xeon)."]}}